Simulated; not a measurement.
{"formula": "La8RuAu2", "space_group": "C2/m", "property": "relaxed structure and formation energy", "method": {"name": "r²SCAN", "program": "our DFT code", "known_error": "On alloys and other crystals with few anions or none in our tests, it missed measured formation enthalpies by 0.05 eV per atom and volumes by 1.5% on average. Its competing phases and elements may have used any of our builds. Put on one zero, their energies agreed within 0.13 meV per atom in nine of ten, but about one magnetic run in fifty ended in another state."}, "notes": ["The values with spin–orbit coupling rest on a further run, with no atom moved. All the others leave it out. In our tests on six compounds, our DFT code and VASP differed by 0.01 eV per atom on average in the coupling's effect on the formation energy.", "The hull is built from a list of measured and predicted phases of these elements, in the same method. Most of those were relaxed by a learned potential and then loosely by DFT, which in a few left the potential's cell as it was.", "In our tests the cohesive energies of 22 transition metals missed by 0.4 eV per atom on average, and a compound carries its elements' errors in proportion.", "The states at the Fermi level are averaged over about 0.1 eV.", "A label such as La1 counts that element's sites, in the structure's order.", "The formation energy is relative to double hcp La, hcp Ru and fcc Au.", "Our list of phases has no other structure of this formula, so none was compared."], "values": {"formation_energy_eV_per_atom": -0.402, "energy_above_hull_meV_per_atom": 53, "cohesive_energy_eV_per_atom": 4.46, "band_gap_eV": 0.0, "states_at_fermi_level_per_eV_per_atom": 0.97, "unenhanced_sommerfeld_coefficient_mJ_per_K2_per_mol_of_atoms": 2.28, "density_g_per_cm3": 7.77, "volume_Å3_per_atom": 31.22, "magnetic_order": "none", "formation_energy_with_spin_orbit_eV_per_atom": -0.414, "band_gap_with_spin_orbit_eV": 0.0, "states_at_fermi_level_with_spin_orbit_per_eV_per_atom": 0.96, "dimensions_of_bonding": 3, "is_polar": false, "nearest_neighbours_Å": {"La–Ru": 2.7, "La–Au": 3.12, "La–La": 3.41}, "neighbours": {"La1": "10 La at 3.41 to 4.03 Å, 2 Au at 3.53 Å and 1 Ru at 3.92 Å", "La2": "1 Ru at 2.70 Å, 3 Au (2 at 3.22 and 1 at 3.81 Å) and 7 La at 3.59 to 4.03 Å", "La3": "3 Au (2 at 3.12 and 1 at 3.14 Å) and 8 La (3 at 3.59, 4 at 3.74 and 1 at 3.86 Å)", "La4": "2 Ru at 2.98 Å, 1 Au at 3.19 Å and 7 La at 3.44 to 3.81 Å", "Ru": "8 La (2 at 2.70, 4 at 2.98 and 2 at 3.92 Å)", "Au": "9 La at 3.12 to 3.81 Å"}, "lowest_mixture_of_other_formulas": [{"formula": "La2Au", "space_group": "Pnma", "share_of_atoms": 0.545, "formation_energy_eV_per_atom": -0.632, "structure_is_from": "the Materials Project"}, {"formula": "La4Ru", "space_group": "I4_1/amd", "share_of_atoms": 0.455, "formation_energy_eV_per_atom": -0.244, "structure_is_from": "Alexandria"}], "energy_above_that_mixture_meV_per_atom": 53}, "structure": {"cell": {"a": 18.688, "b": 4.865, "c": 7.558, "beta": 91.53}, "sites": [["La", "4i", 0.0904, 0, 0.4737], ["La", "4i", 0.1444, 0, 0.9931], ["La", "4i", 0.2827, 0, 0.6719], ["La", "4i", 0.4875, 0, 0.2245], ["Ru", "2a", 0, 0, 0], ["Au", "4i", 0.3183, 0, 0.2678]], "relaxed_in": "r²SCAN", "before_relaxation": {"source": "a calculated one from the Alexandria database", "space_group": "C2/m", "cell": {"a": 18.498, "b": 4.929, "c": 7.509, "beta": 92.41}, "sites": [["La", "4i", 0.0903, 0, 0.4755], ["La", "4i", 0.1468, 0, 0.9928], ["La", "4i", 0.2862, 0, 0.6678], ["La", "4i", 0.4885, 0, 0.2258], ["Ru", "2a", 0, 0, 0], ["Au", "4i", 0.3159, 0, 0.2629]]}}, "notes_on_the_results": {"notes": ["DFT reaches this structure both by itself and after a learned potential has taken the relaxation's first steps. No distortion of lower symmetry was looked for, except any that an order of spins or orbitals brings, so the crystal may be unstable against one.", "No lower state came from starting with parallel or opposed spins."]}, "run_times": {"relaxation_and_ground_state": ["The learned potential PET-MAD, first guess at the structure, which DFT may not use (11 atoms): 12 s on 4 vCPUs (AMD EPYC).", "Our DFT code, r²SCAN single point, 5 runs (11 atoms): from 21 s (135 k-points, light settings) to 81 s (36 k-points, spin-polarised) on 4 vCPUs (AMD EPYC), summing to 3.6 min.", "Our DFT code, r²SCAN single point, 18 runs: from 18 s (11 atoms, 135 k-points, spin-polarised, light settings) to 1.8 min (22 atoms, 60 k-points, spin-polarised, light settings) on 16 vCPUs (AMD EPYC), summing to 11 min.", "Our DFT code, r²SCAN relaxation, 5 runs (11 atoms): from 13 s (48 k-points, 5 steps) to 3.7 min (135 k-points, spin-polarised, 17 steps) on 16 vCPUs (AMD EPYC), summing to 8.4 min.", "Our DFT code, r²SCAN single point with band energies (11 atoms, 162 k-points, bands at 225 k-points): 28 s on 16 vCPUs (AMD EPYC).", "Our DFT code, r²SCAN single point with density of states (11 atoms, 64 k-points, 512-point k-mesh for the density of states): 23 s on 16 vCPUs (AMD EPYC).", "Our DFT code, r²SCAN+SOC single point with density of states (11 atoms, 64 k-points, 512-point k-mesh for the density of states): 66 s on 16 vCPUs (AMD EPYC).", "Together these used 6.0 vCPU-hours."]}}